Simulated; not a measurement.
{"formula": "CrTiSnO6", "space_group": "P4_2nm", "property": "electric field gradients and quadrupole couplings", "method": {"name": "r²SCAN+U (U = 1 eV on Cr and 1.4 eV on Ti)", "program": "dft", "known_error": "In our tests on 74 crystals, none a known magnet or with a U, 83 quadrupole couplings lay typically 10% from the measured ones, but small ones can be far off, and in four salts with nearly degenerate d orbitals Fe's Mössbauer splittings were mostly 1.6 to 3 times too large."}, "notes": ["The gradients are for atoms at rest. Vzz is the tensor's principal value of largest size. A coupling is the size of eQVzz/h, for the isotope's tabulated quadrupole moment Q (Stone, IAEA, INDC(NDS)-0833, 2021). A site's number counts its element's sites in the structure's order.", "Spin–orbit coupling is left out, which can move the gradients at and beside Sn. In our tests it moved some heavy elements' by next to nothing, and Bi's in Bi₂Se₃ by over half.", "The gradients are those of the magnetic state, whose order, uneven filling of the orbitals or slight distortion can give a site a gradient or an asymmetry that the structure's symmetry forbids. Where it makes a site's atoms differ, the largest is given. An NQR line leaves out the hyperfine field of that order, which would split it.", "The remaining notes are on the crystal's structure and ground state.", "r²SCAN+U can choose the wrong magnetic order, or give one to a crystal that really has none."], "caution": "Some of these results are doubtful; see the notes after them.", "structure": {"cell": {"a": 4.584, "c": 9.134}, "sites": [["Cr", "2a", 0, 0, 0], ["Ti", "2a", 0, 0, 0.3295], ["Sn", "2a", 0, 0, 0.6675], ["O", "4c", 0.1868, 0.1868, 0.166], ["O", "4c", 0.1991, 0.1991, 0.8433], ["O", "4c", 0.2078, 0.2078, 0.4952]], "relaxed_in": "r²SCAN+U (U = 1 eV on Cr and 1.4 eV on Ti)", "starting_structure": "a calculated one from the Alexandria database"}, "values": {"sites": {"Cr": {"Vzz_1e21_V_per_m2": -8.61, "asymmetry": 0.48, "isotope": "53Cr", "quadrupole_coupling_size_MHz": 31.2, "highest_NQR_line_MHz": 16.2}, "Ti": {"Vzz_1e21_V_per_m2": 3.01, "asymmetry": 0.29, "Vzz_axis": "at right angles to c", "isotope": "49Ti", "quadrupole_coupling_size_MHz": 18.0, "highest_NQR_line_MHz": 3.82}, "Sn": {"Vzz_1e21_V_per_m2": 5.07, "asymmetry": 0.07}, "O1": {"Vzz_1e21_V_per_m2": -5.86, "asymmetry": 0.98, "isotope": "17O", "quadrupole_coupling_size_MHz": 3.63, "highest_NQR_line_MHz": 0.964}, "O2": {"Vzz_1e21_V_per_m2": -6.48, "asymmetry": 0.26, "isotope": "17O", "quadrupole_coupling_size_MHz": 4.01, "highest_NQR_line_MHz": 1.19}, "O3": {"Vzz_1e21_V_per_m2": 5.17, "asymmetry": 0.7, "isotope": "17O", "quadrupole_coupling_size_MHz": 3.2, "highest_NQR_line_MHz": 0.889}}}, "ground_state": {"method": "r²SCAN+U", "program": "dft", "energy_above_hull_meV_per_atom": 67, "magnetic_order": "ferromagnetic", "kind_of_order_is_decided_in_this_method": false}, "notes_on_the_results": {"notes": ["Where the asymmetry is near 1, Vzz's sign and axis say little.", "The remaining notes are on the crystal's structure and ground state.", "The magnetic order is undecided, since the lowest states are too close to rank with confidence.", "The gap depends on the order: in r²SCAN+U and on the same k-points, another state, with opposed spins and no net moment, has a gap that is 0.28 eV wider.", "The electrons with a U may settle in several states, and this is the lowest that a search found in this cell.", "In our tests on oxides of tetravalent or pentavalent Cr, so narrow a gap in r²SCAN with a U was typically a quarter of HSE06's. So it may be several times too narrow, though the only one that we could set against measurement was too wide."]}, "run_times": {"this_property": ["r²SCAN+U single point with electric field gradients (18 atoms, 200 k-points, spin-polarised): 85 s on 4 vCPUs (AMD EPYC)."]}}